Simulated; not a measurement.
{"formula": "PdGeF6", "space_group": "P-31c", "property": "refractive index and optical absorption", "method": {"name": "r²SCAN by independent particles, moved to HSE06's gap, without excitons, local fields, phonons or spin–orbit coupling", "program": "dft", "known_error": "We have no test on magnets, and in our tests on 54 other crystals with direct gaps over 1.2 eV, it missed the refractive index measured below the gap by 3% on average."}, "notes": ["In a magnet one shift for all transitions is crude, and those within an ion's own shell, which colour many such crystals, are missing.", "The onsets share the error of HSE06's gap. In our one test on a magnet of a 4d or 5d metal HSE06's gap was about 2 eV wider than the measured one, and in 44 magnetic insulators of 3d metals it missed by 0.7 eV on average.", "Coordinates of k are in the reciprocal axes of the conventional cell.", "The remaining notes are on the crystal's structure and ground state.", "r²SCAN can choose the wrong magnetic order, or give one to a crystal that really has none."], "caution": "The crystal's structure or ground state is in some doubt; see the notes after the results.", "values": {"refractive_index_at_long_wavelengths": 1.57, "electronic_permittivity": 2.47, "refractive_index_at_589_nm": 1.59, "refractive_index_at_589_nm_by_polarisation": {"across c": 1.58, "along c": 1.6}, "birefringence_at_long_wavelengths": 0.017, "birefringence_at_589_nm": 0.021, "abbe_number": 46, "onset_of_direct_absorption_at_1_per_μm_eV": 4.37, "onset_above_band_gap_eV": 0.05, "onset_of_direct_absorption_at_10_per_μm_eV": 4.61, "direct_absorption_at_589_nm_per_μm": 0, "efficiency_of_an_ideal_solar_cell_0.5_μm_thick_by_direct_absorption_percent": 0.0}, "structure": {"cell": {"a": 4.915, "c": 9.289}, "sites": [["Pd", "2c", "1/3", "2/3", 0.25], ["Ge", "2b", 0, 0, 0], ["F", "12i", 0.0129, 0.3063, 0.6121]], "relaxed_in": "r²SCAN", "starting_structure": "a calculated one from the Alexandria database"}, "ground_state": {"method": "r²SCAN", "program": "dft", "energy_above_hull_meV_per_atom": 10, "magnetic_order": "antiferromagnetic"}, "notes_on_the_results": {"notes": ["Every transition is moved up by 1.81 eV, which makes the least direct gap 4.33 eV, as in HSE06. That is also its band gap, to within 0.02 eV.", "The transition across r²SCAN's least direct gap, at a point near k = (0.33, 0.33, 0.31), is forbidden or nearly so: its Kane energy 2|p|²/m is under 0.01 eV. No transition at that point up to 3.0 eV higher has a mean Kane energy of 1 eV.", "The polarisations' onsets lie close together: their spread, from where one reaches 1 per μm to where all do, is 0.03 eV.", "Up to 11 eV, the mean ε₂, smoothed by 0.1 eV, has 6 peaks, of which the lowest in energy and the most prominent are 0.52 at 4.6 eV, 2.1 at 6.8 eV, 1.2 at 8.8 eV and 1.1 at 9.9 eV.", "The remaining notes are on the crystal's structure and ground state.", "The crystal lies 10 meV per atom above another structure of this formula, one from Alexandria in space group R-3.", "Without a U, the gap in r²SCAN of a compound with moments on an open d shell can be several times too narrow."]}, "run_times": {"this_property": ["HSE06 single point with band energies (16 atoms, 48 k-points, bands at 4 k-points, spin-polarised): 60 s on 16 vCPUs (AMD EPYC).", "r²SCAN single point with independent-particle optics (16 atoms, 256 k-points, 129 bands, k·p interpolation between the k-points, spin-polarised): 51 s on 16 vCPUs (AMD EPYC).", "r²SCAN single point with independent-particle optics (16 atoms, 256 k-points, 1 k-point for the optics, 35 empty bands, spin-polarised): 27 s on 16 vCPUs (AMD EPYC).", "Together these used 37 vCPU-minutes."]}}